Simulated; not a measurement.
{"formula": "BaAg2GeSe2S2", "space_group": "C2", "property": "relaxed structure and formation energy", "method": {"name": "r²SCAN+rVV10", "program": "dft", "known_error": "On compounds with a large volume per atom in our tests, it missed measured formation enthalpies by 0.06 eV per atom and volumes by 1.7% on average. Its competing phases and elements may have used any of our builds. Put on one zero, their energies agreed within 0.13 meV per atom in nine of ten, but about one magnetic run in fifty ended in another state."}, "notes": ["A learned potential took the relaxation's first steps, and DFT finished it. No distortion of lower symmetry was looked for, except any that an order of spins or orbitals brings, so the crystal may be unstable against one.", "The hull is built from a list of measured and predicted phases of these elements, in the same method. Most of those were relaxed by a learned potential and then loosely by DFT, which in a few left the potential's cell as it was.", "In our tests the cohesive energies of 22 transition metals missed by 0.4 eV per atom on average, and a compound carries its elements' errors in proportion.", "The formation energy is relative to fcc Ag, bcc Ba, diamond Ge, trigonal Se and orthorhombic S₈.", "Our list of phases has no other structure of this formula, so none was compared.", "r²SCAN+rVV10 puts Cu's and Ag's filled d levels too high, so such a compound's gap is typically 0.6 to 1.1 eV too narrow, and can close."], "structure": {"cell": {"a": 10.664, "b": 6.895, "c": 7.103, "beta": 130.57}, "sites": [["Ag", "4c", 0.1914, 0, 0.6772], ["Ba", "2a", 0, 0.9782, 0], ["Ge", "2b", 0, 0.5046, 0.5], ["Se", "4c", 0.1553, 0.3035, 0.8532], ["S", "4c", 0.1634, 0.6864, 0.4805]], "relaxed_in": "r²SCAN+rVV10", "before_relaxation": {"source": "a calculated one from the Open Quantum Materials Database", "space_group": "C2", "cell": {"a": 11.014, "b": 6.923, "c": 7.301, "beta": 130.92}, "sites": [["Ag", "4c", 0.1906, 0, 0.6824], ["Ba", "2a", 0, 0.9971, 0], ["Ge", "2b", 0, 0.5163, 0.5], ["Se", "4c", 0.1612, 0.3106, 0.8494], ["S", "4c", 0.1598, 0.695, 0.4758]]}}, "values": {"formation_energy_eV_per_atom": -0.883, "energy_above_hull_meV_per_atom": 4, "cohesive_energy_eV_per_atom": 3.91, "band_gap_eV": 0.74, "gap_is_direct": false, "least_direct_gap_eV": 0.75, "density_g_per_cm3": 5.42, "volume_Å3_per_atom": 24.79, "magnetic_order": "none", "dimensions_of_bonding": 3, "is_polar": true, "nearest_neighbours_Å": {"Ge–S": 2.22, "Ge–Se": 2.36, "Ag–S": 2.49, "Ba–S": 3.32}, "neighbours": {"Ag": "2 S at 2.49 and 2.75 Å, 2 Se at 2.59 and 2.92 Å and 1 Ag at 3.10 Å [AgS₂Se₂, with angles of 88 to 167°]", "Ba": "4 S (2 at 3.32 and 2 at 3.37 Å) and 4 Se at 3.33 Å [BaS₄Se₄ triangular dodecahedron]", "Ge": "2 S at 2.22 Å and 2 Se at 2.36 Å [GeS₂Se₂ tetrahedron]", "Se": "1 Ge at 2.36 Å, 2 Ag at 2.59 and 2.92 Å and 2 Ba at 3.33 Å", "S": "1 Ge at 2.22 Å, 2 Ag at 2.49 and 2.75 Å and 2 Ba at 3.32 and 3.37 Å"}, "shortest_distances_of_other_pairs_Å": {"Ag–Ge": 3.75, "Ag–Ba": 3.82}, "lowest_mixture_of_other_formulas": [{"formula": "BaAg2GeS4", "space_group": "I-42m", "share_of_atoms": 0.5, "formation_energy_eV_per_atom": -0.934, "structure_is_from": "the Materials Project"}, {"formula": "BaAg2GeSe4", "space_group": "I222", "share_of_atoms": 0.5, "formation_energy_eV_per_atom": -0.84, "structure_is_from": "the Materials Project"}], "energy_above_that_mixture_meV_per_atom": 4}, "notes_on_the_results": {"notes": ["Through its 2 Se and 2 S, Ag shares edges with 4 Ba, and corners with 4 Ag (Ag–S/Se–Ag 138 to 141°) and 4 Ge. Through its 4 Se and 4 S, Ba shares edges with 8 Ag and 2 Ge, and corners with 8 Ba and 4 Ge. Through its 2 Se and 2 S, Ge shares edges with 2 Ba, and corners with 8 Ag and 4 Ba.", "No moments survive from a start with parallel spins.", "The band gap is indirect, from the zone-boundary point k = (1, 0, 0) to Γ. The least direct gap lies at the zone-boundary point k = (1, 0, 0). Here k is in the reciprocal axes of the conventional cell."]}, "run_times": {"relaxation_and_ground_state": ["The learned potential PET-MAD, first guess at the structure, which DFT may not use (8 atoms): 11 s on 4 vCPUs (AMD EPYC).", "r²SCAN+rVV10 single point, 2 runs (8 atoms): 26 s (60 k-points, spin-polarised) and 26 s (192 k-points) on 4 vCPUs (AMD EPYC).", "r²SCAN+rVV10 relaxation (8 atoms, 60 k-points, 8 steps): 12 s on 16 vCPUs (AMD EPYC).", "r²SCAN+rVV10 single point with band energies (8 atoms, 5×5×5 k-mesh, bands at 164 k-points): 24 s on 16 vCPUs (AMD EPYC).", "r²SCAN+rVV10 single point with band energies (8 atoms, 5×5×5 k-mesh, bands at 10 k-points): 24 s on 4 vCPUs (AMD EPYC).", "Together these used 15 vCPU-minutes."]}}